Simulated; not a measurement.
{"material": "amorphous Si₆₁Sr₂₀Al₁₉ oxide", "nominal_atomic_percent": {"Al": 7.02, "O": 63.03, "Si": 22.55, "Sr": 7.39}, "how_its_cells_were_made": "The learned potential PET-MAD-S 1.6 cooled 6 melts of about 101 atoms (starting temperature 3800 to 4500 K) at 84 to 98 K/ps, with its pressure corrected to DFT's, to 45% of their starting temperature, and then to 300 K in a few ps. VASP, in r²SCAN+rVV10 without spin, then relaxed each glass's atoms and volume at 0 K. Springs kept the hot anions from pairing. So fast a quench leaves more disorder than a real glass has, and the composition may really crystallise or unmix.", "cells": 6, "density": {"method": "The volume that VASP's r²SCAN+rVV10 gave after the learned potential's quench.", "known_error": "It was 4% from the measured density (root mean square) in 45 oxide glasses and dense films.", "g_per_cm3": 2.85}, "thermal_conductivity": {"method": "Calculated by the harmonic theory of Allen and Feldman, in r²SCAN+rVV10 without spin, by our plane-wave PAW DFT code. That relaxed each cell's atoms again at its volume, to 0.003 eV/Å, and found its force constants by perturbation theory, at 500 eV and Γ. They were interpolated to 4×4×4 wavevectors, with the long-ranged forces of the Born charges. A mode's diffusivity sums its couplings to the others by the heat flux, and we gave that sum's delta function a Gaussian's standard deviation of 1.4 meV, which is four spacings of the lower half of the modes. The modes have Bose–Einstein statistics, and the structure is frozen at every temperature. Anharmonicity, the long free paths of sound waves, any electrons' heat and a film's interfaces are left out.", "known_error": "It usually reads low, and it failed its check on films. For about 55 bulk oxide glasses at room temperature, it gave a median 0.8 of the measured value, and 0.65 to 1.1 for eight in ten. About a quarter of those were measured as diffusivities, which we multiplied by our own heat capacities. For 19 oxide and nitride films the median was 0.8 too, but that range was 0.5 to 1.6, and it predicted the changes between one laboratory's films no better than assuming none. In–Zn and In–Ga–Zn oxides read 0.45 to 0.75, and no oxide of Hf or Zr could be checked. Other temperatures are nearly unchecked, and the cold values can be much lower still, as Si₃N₄'s was at 100 K.", "numerical_tests": "In tests on three to fourteen oxide cells each, other k-points, a higher cutoff or HSE06 moved the value at 300 K by under 2%. Twice the atoms moved Al₂O₃'s by 2%, and SiO₂'s by −1 ± 8%. VASP's force constants, with our own sum, agreed within 3% in two cells.", "cautions": ["Some of these results are doubtful; see the notes after them."], "at_300_k_w_per_m_k": 0.767, "its_standard_error_over_the_cells": 0.01, "by_cell_at_300_k_w_per_m_k": {"1": 0.795, "2": 0.739, "3": 0.78, "4": 0.794, "5": 0.746, "6": 0.746}, "thermal_diffusivity_at_300_k_mm2_per_s": 0.421, "by_temperature_w_per_m_k": {"100 K": 0.4, "150 K": 0.542, "200 K": 0.641, "250 K": 0.713, "300 K": 0.767, "400 K": 0.841, "500 K": 0.887, "600 K": 0.917}, "notes_on_the_results": {"cautions": ["In cell 5, some interpolated modes away from Γ are imaginary, and are left out."]}}, "minimum_thermal_conductivity": {"method": "Cahill and Pohl's formula, for comparison, with the speeds of sound from Voigt's averages of VASP's r²SCAN+rVV10 elastic constants. For those a learned potential proposed how the ions follow a strain.", "known_error": "For about 75 oxides and nitrides, the value at 300 K was a median 1.0 times the measured one, and 0.7 to 1.6 for eight in ten. Such cells' Young's moduli average about a fifth under the measured ones, so the speeds are probably a tenth low.", "longitudinal_and_transverse_speeds_km_per_s": [5.26, 3.0], "at_300_k_w_per_m_k": 0.94, "at_high_temperature_w_per_m_k": 1.1}, "thermodynamics": {"method": "Our harmonic sums over the same r²SCAN+rVV10 modes of our DFT code, at constant volume.", "known_error": "They weren't checked against measurements. They leave out anharmonicity, expansion, the glass transition and the configurational entropy.", "heat_capacity_j_per_g_k": {"100 K": 0.256, "150 K": 0.382, "200 K": 0.485, "250 K": 0.57, "300 K": 0.641, "400 K": 0.745, "500 K": 0.815, "600 K": 0.862}, "vibrational_entropy_at_300_k_j_per_k_and_mole_of_atoms": 16.5, "zero_point_energy_mev_per_atom": 93.7}, "vibrations": {"method": "Our sums over the same harmonic r²SCAN+rVV10 modes and Allen–Feldman diffusivities of our DFT code, with the cells pooled. A participation ratio is 1 where all atoms share a mode's energy equally.", "known_error": "They weren't checked against measurements. In four cells of various glasses, VASP's wavenumbers agreed within about 5 cm⁻¹ (root mean square). So small a cell describes the lowest band poorly, and overstates a localised mode's participation ratio.", "columns": ["per cent of the modes", "their mean diffusivity in mm²/s", "per cent of the conductivity at 300 K", "their mean participation ratio at Γ", "per cent of the infrared intensity at Γ, by the Born charges of every cell"], "by_wavenumber_per_cm": {"0 to 100": [8.5, 0.677, 21.2, 0.24, 0.7], "100 to 200": [14.1, 0.557, 28.1, 0.38, 1.9], "200 to 300": [12.5, 0.445, 18.4, 0.46, 2.2], "300 to 400": [12.3, 0.364, 13.4, 0.44, 4.8], "400 to 500": [11.6, 0.3, 9.0, 0.43, 10.2], "500 to 600": [5.9, 0.222, 2.8, 0.36, 4.3], "600 to 700": [5.5, 0.257, 2.5, 0.31, 4.9], "700 to 800": [6.9, 0.214, 2.1, 0.26, 7.3], "800 to 900": [3.1, 0.088, 0.3, 0.12, 4.9], "900 to 1000": [5.8, 0.113, 0.5, 0.12, 21.7], "1000 to 1100": [8.5, 0.196, 1.0, 0.2, 25.5], "1100 to 1200": [4.8, 0.244, 0.6, 0.14, 10.2], "1200 to 1300": [0.5, 0.17, 0.0, 0.03, 1.2]}}, "dielectric_response": {"method": "Perturbation theory in r²SCAN+rVV10 by our DFT code, on a shifted 2×2×2 mesh, with the ions' part from the harmonic modes at Γ. One soft mode can dominate that part in a cell, so these are medians over every cell.", "known_error": "These weren't themselves checked against measurements. In 356 oxide cells both constants were a median 2% above those of a method in VASP, whose static constant erred by about 25% against measured oxides. That one was 1.6 to 1.8 times too high for five of nine films with much La or Zr, and only 0.4 to 0.6 of the four highest measured constants, those of Nb₂O₅, SrTa₂O₆, LaLuO₃ and a bismuth borate.", "electronic_dielectric_constant": 2.4, "static_dielectric_constant": 6.93, "mean_born_charges_e": {"Al": 2.6, "O": -1.69, "Si": 3.1, "Sr": 2.42}}, "run_times": ["r²SCAN+rVV10 relaxation, perturbation theory with a field and Allen–Feldman sums in our DFT code, 6 runs (100 to 103 atoms): 431 to 579 s each on 16 vCPUs (AMD EPYC)."]}